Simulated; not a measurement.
{"formula": "P", "space_group": "P-1", "property": "phonon spectrum", "method": {"name": "harmonic phonons by finite displacements in r²SCAN+rVV10", "program": "The DFT code for the forces and phonopy 4.13 for the interpolation, with our own scripts for the force constants and sums", "known_error": "In our tests of r²SCAN on insulators without moments, the highest optical frequency at Γ, without any longitudinal shift, was typically 1.3% from the measured one (91 crystals) and the entropy at 298 K 1.2% (62), with nine in ten within about 6 and 4%, but one soft polar mode was 30% too low."}, "notes": ["The force constants are from frozen waves at 8 distinct wavevectors, on a superlattice that is at least 14 Å across.", "The zone's boundary is listed only where a wave doubles the cell.", "The sums over the modes are given whether or not the crystal survives to each temperature, and leave out anharmonicity and thermal expansion.", "An element's Born charges are left out, though with three or more atoms in the cell they can raise longitudinal modes near Γ.", "An instability between the calculated wavevectors could be missed, as could a weak one to a uniform strain.", "The Debye temperature is that of a Debye spectrum with the same mean frequency, and can lie far from the usual one, which rests on the sound waves.", "The dispersion's lines are in the reciprocal axes of the conventional cell, and run from Γ up to the wave that doubles the primitive cell. A point with * is interpolated, which is least sure for the lowest branches, and can make a real mode imaginary. Only the lowest and the highest modes are listed, and … stands for the rest.", "Wavevectors q are in the reciprocal axes of the conventional cell.", "The remaining notes are on the crystal's structure and ground state.", "The gap in r²SCAN+rVV10 is typically 20 to 30% too narrow, by our tests."], "values": {"has_imaginary_modes": false, "highest_frequency_cm-1": 476, "optical_frequencies_at_gamma_cm-1": [39, 40, 41, 55, 60, 61, 68, 72, 76, 82, 85, 89, 92, 92, 101, 105, 114, 116, 120, 133, 143, 144, 145, 149, 163, 164, 167, 169, 178, 183, 200, 206, 206, 211, 228, 230, 234, 239, 241, 241, 241, 247, 247, 251, 259, 263, 264, 265, 270, 271, 274, 279, 282, 284, 286, 286, 297, 299, 299, 307, 343, 344, 347, 348, 350, 350, 353, 356, 367, 368, 368, 370, 373, 374, 380, 380, 384, 385, 387, 388, 390, 391, 398, 400, 407, 408, 410, 410, 416, 419, 420, 424, 426, 427, 428, 428, 428, 432, 432, 434, 435, 440, 442, 443, 444, 446, 446, 447, 448, 451, 453, 455, 455, 457, 461, 461, 464, 465, 467, 471, 473, 476, 476], "frequencies_at_zone_boundary_cm-1": {"q = (0, 0, 1/2)": [15, 20, 31, 40, 43, 48, 55, 55, 64, 65, 67, 71, 78, 84, 85, 94, 95, 100, 106, 107, 115, 120, 138, 142, 144, 145, 157, 158, 165, 167, 168, 179, 183, 201, 205, 209, 209, 227, 231, 234, 238, 239, 242, 244, 246, 247, 250, 260, 263, 263, 265, 270, 271, 276, 277, 281, 282, 285, 288, 298, 299, 299, 305, 343, 344, 347, 348, 350, 350, 354, 355, 367, 368, 369, 369, 373, 374, 380, 380, 384, 386, 386, 388, 390, 390, 399, 400, 407, 408, 409, 410, 416, 419, 420, 425, 426, 427, 428, 428, 429, 431, 433, 433, 436, 440, 442, 442, 444, 445, 446, 448, 448, 451, 454, 454, 455, 457, 460, 462, 464, 465, 468, 470, 474, 476, 476], "q = (1/2, 1/2, 1/2)": [28, 35, 44, 48, 50, 51, 54, 62, 64, 65, 73, 73, 83, 85, 88, 92, 94, 103, 107, 111, 113, 114, 137, 145, 145, 149, 150, 161, 163, 169, 170, 182, 183, 201, 206, 207, 212, 230, 230, 234, 236, 241, 242, 243, 246, 249, 255, 260, 261, 263, 264, 268, 268, 276, 279, 280, 282, 286, 288, 291, 296, 301, 305, 343, 343, 348, 348, 348, 349, 351, 355, 367, 367, 368, 370, 373, 374, 380, 381, 384, 386, 387, 387, 390, 390, 399, 399, 408, 408, 410, 410, 416, 418, 419, 425, 426, 427, 428, 428, 428, 431, 432, 434, 435, 441, 442, 444, 445, 446, 447, 448, 448, 450, 453, 455, 455, 457, 461, 462, 465, 465, 468, 470, 473, 476, 476], "q = (0, 1/2, 1/2)": [29, 33, 37, 43, 45, 48, 52, 56, 59, 68, 72, 90, 92, 94, 95, 105, 109, 111, 112, 114, 118, 120, 124, 125, 127, 131, 134, 141, 180, 182, 190, 192, 196, 196, 199, 200, 203, 214, 221, 226, 226, 240, 243, 243, 245, 248, 251, 262, 264, 266, 268, 272, 272, 278, 278, 280, 281, 283, 286, 296, 298, 302, 308, 344, 345, 348, 349, 350, 350, 352, 356, 367, 368, 370, 370, 371, 372, 380, 380, 384, 386, 386, 389, 390, 390, 401, 402, 408, 408, 410, 410, 414, 420, 422, 423, 425, 426, 427, 429, 430, 431, 438, 438, 439, 439, 441, 444, 446, 447, 448, 450, 450, 453, 454, 455, 456, 456, 457, 458, 458, 463, 466, 466, 468, 468, 469], "q = (0, 1/2, 0)": [32, 38, 39, 43, 44, 48, 51, 52, 61, 67, 72, 87, 94, 95, 99, 101, 109, 111, 112, 115, 117, 118, 122, 124, 128, 132, 134, 140, 182, 182, 191, 192, 194, 195, 198, 202, 203, 216, 219, 225, 226, 241, 242, 243, 246, 247, 251, 260, 266, 267, 268, 272, 273, 275, 280, 281, 281, 285, 285, 296, 299, 300, 308, 344, 345, 348, 349, 349, 350, 353, 356, 367, 368, 370, 371, 372, 372, 379, 380, 384, 386, 387, 389, 390, 391, 401, 402, 408, 408, 410, 410, 414, 420, 422, 422, 426, 426, 428, 429, 431, 431, 437, 438, 439, 439, 442, 444, 446, 446, 448, 449, 452, 453, 454, 454, 455, 456, 457, 458, 459, 463, 465, 466, 468, 468, 469], "q = (1/2, 0, 0)": [35, 39, 43, 45, 49, 56, 58, 60, 65, 69, 71, 92, 94, 98, 98, 106, 106, 108, 109, 117, 118, 123, 125, 127, 130, 131, 134, 144, 179, 181, 190, 193, 195, 197, 198, 200, 204, 214, 222, 227, 228, 241, 243, 246, 247, 248, 255, 260, 263, 265, 265, 270, 271, 277, 279, 280, 282, 284, 284, 290, 294, 302, 304, 343, 344, 348, 348, 348, 349, 351, 355, 367, 368, 369, 370, 372, 372, 380, 381, 384, 386, 386, 389, 390, 391, 402, 402, 408, 409, 410, 410, 414, 420, 422, 422, 425, 426, 427, 430, 431, 432, 438, 439, 439, 440, 442, 445, 446, 447, 449, 450, 451, 453, 453, 455, 455, 456, 457, 458, 458, 463, 466, 467, 468, 468, 469], "q = (1/2, 1/2, 0)": [36, 37, 38, 46, 51, 57, 58, 59, 67, 68, 69, 75, 81, 83, 87, 91, 96, 101, 105, 106, 112, 114, 141, 144, 145, 148, 157, 158, 163, 167, 171, 182, 183, 202, 205, 209, 210, 228, 232, 234, 237, 241, 242, 244, 245, 248, 254, 260, 261, 263, 264, 268, 269, 278, 280, 281, 281, 286, 288, 290, 295, 299, 303, 343, 343, 347, 348, 348, 349, 352, 354, 367, 367, 368, 370, 373, 374, 380, 381, 384, 386, 387, 388, 390, 390, 399, 399, 408, 408, 411, 411, 416, 418, 419, 424, 426, 428, 428, 428, 429, 432, 432, 433, 436, 440, 442, 444, 446, 446, 447, 448, 448, 451, 454, 454, 455, 456, 461, 463, 465, 466, 468, 470, 473, 476, 476], "q = (1/2, 0, 1/2)": [38, 41, 49, 51, 54, 56, 57, 58, 61, 65, 69, 93, 94, 98, 99, 102, 106, 108, 110, 116, 117, 121, 122, 128, 131, 134, 138, 140, 179, 183, 191, 193, 194, 195, 198, 201, 203, 216, 220, 226, 228, 243, 244, 246, 246, 246, 255, 260, 264, 264, 265, 270, 270, 277, 278, 279, 282, 282, 285, 293, 295, 302, 305, 344, 344, 347, 348, 348, 349, 352, 355, 367, 368, 369, 371, 371, 372, 380, 380, 384, 386, 386, 388, 390, 391, 402, 402, 408, 408, 409, 411, 415, 420, 421, 422, 425, 426, 427, 429, 431, 432, 438, 439, 439, 439, 443, 444, 446, 446, 449, 449, 453, 453, 453, 454, 455, 456, 457, 458, 458, 462, 466, 466, 468, 468, 469]}, "dispersion_cm-1": {"(ζ, 0, 0)": {"ζ = 0": [0, 0, 0, 39, 40, 41, 55, 60, 61, 68, 72, 76, 82, 85, 89, 92, 92, "…", 467, 471, 473, 476, 476], "ζ = 1/4*": [19, 29, 39, 47, 51, 55, 57, 63, 65, 68, 72, 74, 76, 84, 91, "…", 467, 468, 468, 472, 473], "ζ = 1/2": [35, 39, 43, 45, 49, 56, 58, 60, 65, 69, 71, 92, 94, 98, 98, "…", 466, 467, 468, 468, 469]}, "(0, ζ, 0)": {"ζ = 0": [0, 0, 0, 39, 40, 41, 55, 60, 61, 68, 72, 76, 82, 85, 89, 92, 92, "…", 467, 471, 473, 476, 476], "ζ = 1/4*": [18, 19, 40, 43, 50, 51, 54, 59, 62, 66, 68, 74, 77, 82, 90, "…", 467, 468, 468, 472, 473], "ζ = 1/2": [32, 38, 39, 43, 44, 48, 51, 52, 61, 67, 72, 87, 94, 95, 99, "…", 465, 466, 468, 468, 469]}, "(0, 0, ζ)": {"ζ = 0": [0, 0, 0, 39, 40, 41, 55, 60, 61, 68, 72, 76, 82, 85, 89, 92, 92, "…", 467, 471, 473, 476, 476], "ζ = 1/4*": [12, 13, 25, 35, 40, 46, 55, 59, 63, 67, 70, 73, 80, 85, 87, "…", 467, 471, 473, 476, 476], "ζ = 1/2": [15, 20, 31, 40, 43, 48, 55, 55, 64, 65, 67, 71, 78, 84, 85, "…", 468, 470, 474, 476, 476]}}, "density_of_states": {"bin_width_cm-1": 25, "percent_of_modes": [0, 3, 5, 3, 5, 4, 2, 4, 3, 6, 6, 7, 1, 5, 7, 7, 7, 13, 11, 0]}, "mean_frequency_cm-1": 295, "debye_temperature_of_the_mean_frequency_K": 566, "widest_gap_cm-1": 35, "branch_groups": [{"branches": 63, "range_cm-1": [0, 308]}, {"branches": 8, "range_cm-1": [343, 356]}, {"branches": 14, "range_cm-1": [367, 391]}, {"branches": 41, "range_cm-1": [398, 476]}], "zero_point_energy_meV_per_atom": 54.9, "vibrational_free_energy_meV_per_atom": {"50 K": 54, "100 K": 52, "200 K": 41, "298 K": 21, "600 K": -77, "1000 K": -264}, "vibrational_entropy_J_per_K_mol_atoms": {"50 K": 2.3, "100 K": 6.4, "200 K": 15.3, "298 K": 22.9, "600 K": 38.6, "1000 K": 50.9}, "isochoric_heat_capacity_J_per_K_mol_atoms": {"50 K": 3.7, "100 K": 8.7, "200 K": 17.0, "298 K": 20.6, "600 K": 23.7, "1000 K": 24.5}, "isochoric_specific_heat_at_298_K_J_per_g_K": 0.666, "mean_on_site_force_constant_N_per_m": {"P": 193}, "rms_displacement_along_one_axis_at_298_K_Å": {"P": 0.129}, "rms_displacement_along_one_axis_at_0_K_Å": {"P": 0.055}, "rms_displacement_by_axis_at_298_K_Å": {"P": {"a": 0.135, "b": 0.116, "c": 0.132}}}, "measured": ["Measured on P (Cmce): Debye temperature 306 K (single crystal, calorimetric, relaxation calorimetry).", "Measured on P (red): Debye temperature 800 K (298 K).", "Measured on P (red): Debye temperature 325 K (0 K).", "Measured on P (phase not stated): heat capacity 23.8 J/(mol K) (300 K).", "Measured on P (phase not stated): heat capacity 23.84 J/(mol K).", "Measured on P (yellow, I-43m): heat capacity 23.8 J/(mol K) (298.15 K).", "Measured on P (orthorhombic A17 black phosphorus, Cmce): highest zone-centre phonon 467 cm⁻¹ (Raman).", "Measured on P (white (α), I-43m): standard entropy 9.82 cal/(mol K) (298 K).", "Measured on P (red, triclinic): standard entropy 22.8 J/(mol K) (298.15 K).", "Measured on P (white, cubic, I-43m): standard entropy 41.09 J/(mol K) (298 K)."], "structure": {"cell": {"a": 7.134, "b": 11.684, "c": 12.376, "alpha": 105.01, "beta": 107.13, "gamma": 96.34}, "sites": [["P", "2i", 0.0042, 0.4296, 0.3366], ["P", "2i", 0.0362, 0.9495, 0.4209], ["P", "2i", 0.0379, 0.1029, 0.3457], ["P", "2i", 0.0369, 0.4732, 0.7955], ["P", "2i", 0.0467, 0.9887, 0.8463], ["P", "2i", 0.0822, 0.4172, 0.0656], ["P", "2i", 0.1193, 0.8342, 0.9082], ["P", "2i", 0.181, 0.2699, 0.1344], ["P", "2i", 0.2305, 0.6585, 0.3328], ["P", "2i", 0.2344, 0.8273, 0.6478], ["P", "2i", 0.2422, 0.7243, 0.7733], ["P", "2i", 0.2506, 0.1858, 0.6565], ["P", "2i", 0.2574, 0.7756, 0.2233], ["P", "2i", 0.2898, 0.3689, 0.3291], ["P", "2i", 0.2981, 0.2406, 0.8481], ["P", "2i", 0.3635, 0.0808, 0.9054], ["P", "2i", 0.3842, 0.6705, 0.089], ["P", "2i", 0.4038, 0.499, 0.129], ["P", "2i", 0.4627, 0.5449, 0.3249], ["P", "2i", 0.4889, 0.9737, 0.7723], ["P", "2i", 0.489, 0.0825, 0.65]], "relaxed_in": "r²SCAN+rVV10", "starting_structure": "a calculated one from the Materials Project"}, "ground_state": {"method": "r²SCAN+rVV10", "program": "dft", "energy_above_hull_meV_per_atom": 0, "magnetic_order": "none"}, "run_times": {"this_property": ["r²SCAN+rVV10 single point, 568 runs: from 27 s (42 atoms, 48 k-points) to 86 s (84 atoms, 24 k-points) on 16 vCPUs, summing to 9.0 h.", "phonopy, phonon spectrum and thermal properties from given force constants (42 atoms): 5 s on 4 vCPUs (AMD EPYC).", "phonopy, phonon density of states from given force constants (42 atoms): 3 s on 4 vCPUs (AMD EPYC).", "phonopy, phonon dispersion from given force constants (42 atoms): 2 s on 4 vCPUs (AMD EPYC).", "Together these used 144 vCPU-hours."]}}